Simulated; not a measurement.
{"formula": "W3Mn", "space_group": "Pm-3n", "property": "electric field gradients and quadrupole couplings", "method": {"name": "r²SCAN", "program": "dft", "known_error": "In our tests on 74 crystals, none a known magnet or with a U, 83 quadrupole couplings lay typically 10% from the measured ones, but small ones can be far off, and in four salts with nearly degenerate d orbitals Fe's Mössbauer splittings were mostly 1.6 to 3 times too large."}, "notes": ["The gradients are for atoms at rest. Vzz is the tensor's principal value of largest size.", "Spin–orbit coupling is left out, which can move the gradients at and beside W. In our tests it moved some heavy elements' by next to nothing, and Bi's in Bi₂Se₃ by over half.", "We haven't compared a gradient at W with measurement, so the known error doesn't cover it.", "The gradients are those of the magnetic state, whose order, uneven filling of the orbitals or slight distortion can give a site a gradient or an asymmetry that the structure's symmetry forbids. Where it makes a site's atoms differ, the largest is given.", "The remaining notes are on the crystal's structure and ground state.", "r²SCAN can give a metal moments that are too large, or that the real one lacks, and can choose the wrong order."], "structure": {"cell": {"a": 4.949}, "sites": [["W", "6c", 0.25, 0, 0.5], ["Mn", "2a", 0, 0, 0]], "relaxed_in": "r²SCAN", "starting_structure": "a calculated one from the Alexandria database"}, "values": {"sites": {"W": {"Vzz_1e21_V_per_m2": 11.1, "asymmetry": 0.01, "Vzz_axis": "along ⟨100⟩ (towards a neighbouring W)"}, "Mn": {"Vzz_1e21_V_per_m2": 0.0}}}, "ground_state": {"method": "r²SCAN", "program": "dft", "energy_above_hull_meV_per_atom": 139, "magnetic_order": "antiferromagnetic"}, "notes_on_the_results": {"notes": ["Among the atoms of W, Vzz lies along 3 different directions.", "By Löwdin's projections, W's d orbitals hold 5.11 electrons, and dxy + dx²−y² − (dxz + dyz)/2 − dz² is −0.11, with z along the axis of Vzz. These counts move charge from anions to cations, so they compare only between sites with like neighbours, and to about 0.03 electron. A positive imbalance makes Vzz more positive, but uneven p orbitals, which aren't counted, often outweigh it."]}, "run_times": {"this_property": ["r²SCAN single point with electric field gradients (16 atoms, 9×9×9 k-mesh, spin-polarised): 33 s on 16 vCPUs (Intel Xeon).", "r²SCAN single point with electric field gradients (16 atoms, 7×7×7 k-mesh, spin-polarised): 58 s on 4 vCPUs (Intel Xeon).", "r²SCAN single point (16 atoms, 432 k-points, spin-polarised): 18 s on 16 vCPUs (Intel Xeon).", "Together these used 17 vCPU-minutes."]}}